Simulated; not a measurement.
{"formula": "GaAl(PO4)2", "space_group": "C2", "property": "Bader charges", "method": {"name": "r²SCAN, with Bader's analysis of the density", "program": "our DFT code", "known_error": "In our tests on over 100 crystals, our DFT code's and VASP's mean charges of an element differed by 0.01 e in the median, and by about 0.3 e at most, in perchlorates, where our DFT code's match a calculation with all the electrons."}, "notes": ["Sites are numbered by element in the order of the structure's list, and are given only where an element's atoms differ by 0.05 e or more.", "A Bader charge is not an oxidation state: in a salt it's usually smaller, and in an alloy it also counts how the atoms share the space.", "Our own script averages the atoms' charges, and gives any maximum of the density on a bond between two like atoms of a non-metal or metalloid to those atoms.", "The remaining notes are on the crystal's structure and ground state.", "The gap in r²SCAN is typically 20 to 30% too narrow, by our tests."], "values": {"mean_charges_e": {"Ga": 2.07, "Al": 2.6, "P": 3.93, "O": -1.57}, "charges_of_unlike_sites_e": {"O1": -1.5, "O2": -1.63, "O3": -1.63, "O4": -1.5}, "mean_basin_volumes_Å3": {"Ga": 8.7, "Al": 3.5, "P": 2.7, "O": 18.6}}, "structure": {"cell": {"a": 7.044, "b": 7.028, "c": 6.911, "beta": 90.53}, "sites": [["Ga", "2a", 0, 0, 0], ["Al", "2b", 0, 0.6208, 0.5], ["P", "4c", 0.1871, 0.3086, 0.7498], ["O", "4c", 0.0551, 0.1387, 0.7855], ["O", "4c", 0.0682, 0.4833, 0.6981], ["O", "4c", 0.1836, 0.7655, 0.421], ["O", "4c", 0.1991, 0.8452, 0.0634]], "relaxed_in": "r²SCAN", "starting_structure": "a calculated one from the Materials Project"}, "ground_state": {"method": "r²SCAN", "program": "our DFT code", "energy_above_hull_meV_per_atom": 8, "magnetic_order": "none"}, "notes_on_the_results": {"notes": ["The basins leave out 3% of the cell, where the density is under 0.001 electrons per bohr³."]}, "run_times": {"this_property": ["Our DFT code, r²SCAN single point with Bader charges (12 atoms, 216 k-points): 31 s on 4 vCPUs (AMD EPYC)."]}}